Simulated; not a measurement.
{"formula": "Mn2VO9", "space_group": "P2_1", "property": "Bader charges", "method": {"name": "r²SCAN+U+rVV10 (U = 1.7 eV on Mn and 1 eV on V), with Bader's analysis of the density", "program": "our DFT code", "known_error": "In our tests on over 100 crystals, our DFT code's and VASP's mean charges of an element differed by 0.01 e in the median, and by about 0.3 e at most, in perchlorates, where our DFT code's match a calculation with all the electrons."}, "notes": ["Sites are numbered by element in the order of the structure's list, and are given only where an element's atoms differ by 0.05 e or more.", "A Bader charge is not an oxidation state: in a salt it's usually smaller, and in an alloy it also counts how the atoms share the space.", "Our own script averages the atoms' charges, and gives any maximum of the density on a bond between two like atoms of a non-metal or metalloid to those atoms.", "The remaining notes are on the crystal's structure and ground state.", "In our tests on oxides, the gap in r²SCAN with a U missed measured ones by 0.5 eV on average, and was about as often too wide as too narrow.", "r²SCAN+U+rVV10 can choose the wrong magnetic order, or give one to a crystal that really has none.", "With a U, an order of the d orbitals can distort a crystal far more than it really does."], "structure": {"cell": {"a": 5.194, "b": 8.886, "c": 7.492, "beta": 109.95}, "sites": [["Mn", "2a", 0.0064, 0, 0.4797], ["Mn", "2a", 0.2721, 0.1694, 0.0672], ["V", "2a", 0.3717, 0.5878, 0.2349], ["O", "2a", 0.0329, 0.6626, 0.6038], ["O", "2a", 0.0634, 0.6218, 0.0304], ["O", "2a", 0.1084, 0.3826, 0.6831], ["O", "2a", 0.1464, 0.4839, 0.3619], ["O", "2a", 0.3048, 0.3461, 0.0898], ["O", "2a", 0.3338, 0.9666, 0.5862], ["O", "2a", 0.4022, 0.1071, 0.9018], ["O", "2a", 0.4026, 0.0767, 0.2533], ["O", "2a", 0.4153, 0.7387, 0.3489]], "relaxed_in": "r²SCAN+U+rVV10 (U = 1.7 eV on Mn and 1 eV on V)", "starting_structure": "a guess, made by putting other elements into another crystal's structure, and relaxing or resizing it with learned potentials"}, "values": {"mean_charges_e": {"Mn": 2.09, "V": 2.32, "O": -0.72}, "charges_of_unlike_sites_e": {"O1": -0.57, "O2": -0.91, "O3": -0.54, "O4": -0.83, "O5": -0.71, "O6": -0.8, "O7": -0.92, "O8": -0.6, "O9": -0.63}, "mean_basin_volumes_Å3": {"Mn": 7.2, "V": 6.6, "O": 15.3}}, "ground_state": {"method": "r²SCAN+U+rVV10", "program": "our DFT code", "energy_above_hull_meV_per_atom": 409, "magnetic_order": "antiferromagnetic"}, "notes_on_the_results": {"notes": ["The basins leave out 2% of the cell, where the density is under 0.001 electrons per bohr³.", "The remaining notes are on the crystal's structure and ground state.", "The crystal's relaxation began in space group Cmc2_1 with 24 atoms in the primitive cell, and didn't keep that symmetry."]}, "run_times": {"this_property": ["Our DFT code, r²SCAN+U+rVV10 single point with Bader charges (48 atoms, 60 k-points, spin-polarised): 2.5 min on 16 vCPUs (AMD EPYC)."]}}